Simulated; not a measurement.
{"formula": "Dy3FeGaS7", "space_group": "P6_3", "property": "electronic permittivity and Born charges", "method": {"name": "HSE06 perturbation theory, with the ions held, on the structure from r²SCAN, in its magnetic order and averaged over that order's domains", "program": "our DFT code", "known_error": "In our tests of HSE06 on 15 magnetic insulators, beside four in which it gave no value or didn't finish, the electronic permittivity was typically 6% from the measured one, and no crystal's mean error was much over 10%, except in two compounds of Eu, whose values were 20 and 51% too high, but no tested crystal had 4f in the core."}, "notes": ["The indices and the reflectance, at normal incidence, hold well below the gap and above the vibrations, and the polarisability is by Clausius and Mossotti's relation. A single permittivity is a mean over directions, and the single index and the reflectance follow from the mean electronic permittivity. The principal indices are listed lowest first, and the birefringence is their spread.", "Tensors have x along a and y in the plane of a and b, and a Born tensor is that of the atom at its site's listed position, with a row for each direction of the field. An element's sites are numbered in the structure's order.", "The structure's stability wasn't tested in HSE06.", "The remaining notes are on the crystal's structure and ground state.", "Dy is calculated as trivalent, with its 4f electrons held in the core, so their moment and levels are left out. Its PAW file is pslibrary's, regenerated with an added f projector that was set by agreement with VASP.", "r²SCAN can choose the wrong magnetic order, or give one to a crystal that really has none."], "caution": "Some of these results are doubtful; see the notes after them.", "structure": {"cell": {"a": 9.6, "c": 6.138}, "sites": [["Dy", "6c", 0.1547, 0.3774, 0], ["Fe", "2a", 0, 0, 0.1722], ["Ga", "2b", "1/3", "2/3", 0.5747], ["S", "2b", "1/3", "2/3", 0.2091], ["S", "6c", 0.0887, 0.5684, 0.7328], ["S", "6c", 0.1031, 0.2383, 0.4124]], "relaxed_in": "r²SCAN", "starting_structure": "a measured one from the Crystallography Open Database"}, "values": {"electronic_permittivity": 6.53, "refractive_index": 2.56, "principal_refractive_indices": [2.54, 2.54, 2.586], "birefringence": 0.046, "reflectance_below_the_gap": 0.191, "electronic_polarisability_Å3_per_formula_unit": 37.9, "electronic_permittivity_tensor": [[6.45, 0, 0], [0, 6.45, 0], [0, 0, 6.69]], "born_charges_e": [{"site": "Dy", "mean": 4.05, "tensor": [[3.48, -0.15, -0.2], [-0.05, 4.94, -0.57], [-0.14, 0.04, 3.73]]}, {"site": "Fe", "mean": 1.95, "tensor": [[1.61, -0.02, 0], [0.02, 1.61, 0], [0, 0, 2.62]]}, {"site": "Ga", "mean": 2.65, "tensor": [[2.45, 0.06, 0], [-0.06, 2.45, 0], [0, 0, 3.05]]}, {"site": "S1", "mean": -2.39, "tensor": [[-2.22, -0.03, 0], [0.03, -2.22, 0], [0, 0, -2.72]]}, {"site": "S2", "mean": -2.32, "tensor": [[-2.54, 0.2, -0.21], [0.22, -2.38, 0.09], [-0.39, 0.09, -2.04]]}, {"site": "S3", "mean": -2.47, "tensor": [[-2.53, -0.02, -0.12], [-0.13, -2.21, 0.43], [-0.08, 0.25, -2.67]]}]}, "ground_state": {"method": "r²SCAN", "program": "our DFT code", "energy_above_hull_meV_per_atom": 15, "magnetic_order_without_4f_moments": "antiferromagnetic", "kind_of_order_is_decided_in_this_method": false}, "notes_on_the_results": {"notes": ["Where the gap without exact exchange is narrow or closed, as it is here, HSE06's electronic permittivity can be far off.", "The remaining notes are on the crystal's structure and ground state.", "The magnetic order is undecided, since the states that were compared may fill their orbitals differently.", "A distortion to a lower symmetry strains the crystal by up to 0.5% and shifts atoms by up to 0.04 Å, which is averaged out in the structure that is given.", "Without a U, the gap in r²SCAN of a compound with moments on an open d shell can be several times too narrow."]}, "run_times": {"this_property": ["Our DFT code, HSE06 single point (24 atoms, 24 k-points, spin-polarised): 47 min on 16 vCPUs (Intel Xeon).", "Our DFT code, HSE06 DFPT permittivity and Born charges with their ground state (24 atoms, 24 k-points, spin-polarised): 3.6 h on 32 vCPUs (Intel Xeon).", "Together these used 127 vCPU-hours."]}}